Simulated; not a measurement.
{"formula": "TiRh", "space_group": "P4/mmm", "property": "sound speeds, the Debye temperature, and rough estimates of the thermal conductivity", "method": {"name": "Christoffel's equation for sound, starting from the crystal as relaxed in PBE", "program": "dft", "run_in": "PBE", "by_quantity": ["Debye temperature, longitudinal speed of sound, transverse speed of sound: PBE, from the elastic constants"], "in_general": "The elastic constants, from strained cells in the ground state's own method, give the speeds and the Debye temperature. Cahill's model gives the conductivity of a glass, and Slack's formula a rough one for the crystal, with no scattering calculated and the anharmonicity guessed from Poisson's ratio. In our test on 51 measured crystals, with r²SCAN's elastic constants, Slack's was typically off by a factor of 2.6, either way. The ground state's own program gives the stresses. Our own scripts fit the elastic constants to them, and apply the published formulas."}, "structure": {"cell": {"a": 2.966, "c": 3.408}, "sites": [["Ti", "1a", 0, 0, 0], ["Rh", "1d", 0.5, 0.5, 0.5]], "relaxed_in": "PBE", "starting_structure": "a calculated one from the Materials Project"}, "values": {"longitudinal_sound_speed_of_a_polycrystal_in_km/s": 5.55, "shear_sound_speed_of_a_polycrystal_in_km/s": 2.44, "Debye_mean_of_the_sound_speeds_in_km/s": 2.76, "highest_sound_speed_in_any_direction_in_km/s": 5.61, "lowest_sound_speed_in_any_direction_in_km/s": 2.28, "acoustic_impedance_of_a_polycrystal_in_MRayl": 46.4, "Debye_temperature_from_the_elastic_constants_in_K": 333, "least_lattice_thermal_conductivity_at_300_K_by_Cahill's_model_in_W/(m_K)": 0.85, "lattice_thermal_conductivity_at_300_K_by_Slack's_formula_in_W/(m_K)": null}, "notes_on_the_results": {"notes": ["Sound, from the elastic constants by the DFT code's PBE: in a polycrystal 5.55 km/s lengthwise and 2.44 in shear, from a bulk modulus of 191 GPa, a shear modulus of 49.9 GPa and a density of 8.35 g/cm³. Its acoustic impedance is 46.4 MRayl.", "The three waves' speeds in km/s are 5.61, 2.46 and 2.37 along a; 5.51, 2.46 and 2.46 along c. Over all directions they range from 2.28 to 5.61.", "Debye temperature: 333 K, from a mean speed of 2.76 km/s, which is over the single crystal's directions and weights the slowest waves most.", "Cahill's model gives 0.85 W/(m K) at 300 K for the conductivity that its lattice would have as a glass, which is roughly the least that it could have.", "In PBE it is a metal, whose electrons carry and scatter heat, so Slack's estimate is left out."]}, "run_times": {"this_calculation": ["PBE relaxation in a fixed cell for the elastic constants, 4 runs (2 atoms, 17,496 k-points, 1 step): 5 to 16 s each on 16 vCPUs, summing to 40 s."]}}